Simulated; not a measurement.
{"formula": "LaCoO3", "space_group": "C2/c", "property": "relaxed structure and formation energy", "method": {"name": "r²SCAN+U (U = 2.3 eV on Co)", "program": "dft", "known_error": "On oxides and halides with a U in our tests, it missed measured formation enthalpies by 0.03 eV per atom and volumes by 1% on average. Its competing phases and elements may have used any of our builds. Put on one zero, their energies agreed within 0.13 meV per atom in nine of ten, but about one magnetic run in fifty ended in another state."}, "notes": ["A learned potential took the relaxation's first steps, and DFT finished it. No distortion of lower symmetry was looked for, except any that an order of spins or orbitals brings, so the crystal may be unstable against one.", "The hull is built from a list of measured and predicted phases of these elements, in the same method. Most of those were relaxed by a learned potential and then loosely by DFT, which in a few left the potential's cell as it was.", "The energies of the metals with a U, and of O₂, F₂ and Cl₂, each have a shift that is fitted to measured formation enthalpies.", "A label such as O1 counts that element's sites, in the structure's order.", "A crystal with this formula and space group has been made, but this one began from another, predicted structure, and needn't have the same arrangement of atoms.", "The formation energy is relative to double hcp La, Co's fitted energy and O₂'s fitted energy.", "In a compound of low-spin Fe, Co or Ni without moments, the gap in r²SCAN+U can be too wide as well as too narrow."], "structure": {"cell": {"a": 5.331, "b": 9.175, "c": 4.827, "beta": 100.44}, "sites": [["La", "4e", 0, 0.3327, 0.25], ["Co", "4a", 0, 0, 0], ["O", "4e", 0, 0.8384, 0.25], ["O", "8f", 0.2441, 0.0795, 0.3058]], "relaxed_in": "r²SCAN+U (U = 2.3 eV on Co)", "before_relaxation": {"source": "a calculated one from the Alexandria database", "space_group": "C2/c", "cell": {"a": 5.346, "b": 9.197, "c": 4.908, "beta": 101.49}, "sites": [["La", "4e", 0, 0.3338, 0.25], ["Co", "4a", 0, 0, 0], ["O", "4e", 0, 0.8384, 0.25], ["O", "8f", 0.2456, 0.0798, 0.3111]]}}, "values": {"formation_energy_eV_per_atom": -2.49, "energy_above_hull_meV_per_atom": 56, "band_gap_eV": 2.42, "gap_is_direct": false, "least_direct_gap_eV": 2.53, "density_g_per_cm3": 7.03, "volume_Å3_per_atom": 11.61, "magnetic_order": "none", "dimensions_of_bonding": 3, "is_polar": false, "nearest_neighbours_Å": {"Co–O": 1.88, "La–O": 2.46}, "neighbours": {"La": "10 O at 2.46 to 2.88 Å [2 more O at 3.32 Å]", "Co": "6 O (2 at 1.88, 2 at 1.91 and 2 at 1.93 Å) [CoO₆ octahedron, angles 84 to 96°]", "O1": "2 Co at 1.91 Å (78° apart) and 4 La (2 at 2.67 and 2 at 2.88 Å)", "O2": "2 Co at 1.88 and 1.93 Å (79° apart) and 3 La (1 at 2.46, 1 at 2.65 and 1 at 2.68 Å)"}, "shortest_distances_of_other_pairs_Å": {"Co–Co": 2.41, "La–Co": 3.12, "La–La": 3.59}, "lowest_mixture_of_other_formulas": [{"formula": "La3CoO6", "space_group": "Cmc2_1", "share_of_atoms": 0.5, "formation_energy_eV_per_atom": -3.15, "structure_is_by_analogy": true}, {"formula": "Co3O4", "space_group": "Fd-3m", "share_of_atoms": 0.35, "formation_energy_eV_per_atom": -1.309, "structure_is_from": "the Materials Project"}, {"formula": "La2O2(O2)", "space_group": "C2/m", "share_of_atoms": 0.15, "formation_energy_eV_per_atom": -3.24, "structure_is_by_analogy": true}], "energy_above_that_mixture_meV_per_atom": 29}, "measured": ["Measured on LaCoO3 (R-3c): band gap 0.3 eV (at an unstated temperature, by optical conductivity).", "Measured on LaCoO3 (R-3c): band gap 0.3 eV.", "Measured on LaCoO3 (rhombohedral distorted perovskite, R-3c): band gap 0.6 eV.", "Measured on LaCoO3 (perovskite, R-3c): density 7.3 g/cm³ (from unit-cell volume).", "Measured on LaCoO3 (R-3c): density 7280 kg/m³, or 7.28 g/cm³ (298 K, from lattice constants).", "Measured on LaCoO3 (R-3c): formation enthalpy -1232 kJ/mol (powder, 298.15 K, acid solution calorimetry).", "Measured: volume 11.11 Å³/atom (diffraction)."], "notes_on_the_results": {"notes": ["Through its 10 O, La shares faces with 2 La and 4 Co, edges with 4 La and 2 Co, and corners with 8 La and 4 Co. Through its 6 O, Co shares faces with 4 La and 2 Co, edges with 2 La, and corners with 4 La.", "The crystal lies 56 meV per atom above another structure of this formula, one from the Materials Project in space group R-3c. That structure has a formation energy of −2.546 eV per atom and 11.2 Å³ per atom, and is listed with 10 atoms in its primitive cell. On its own mesh of k-points, that structure's gap is 1.7 eV in r²SCAN+U (a full calculation may find another magnetic order, and a gap that differs by about 1 eV). The Materials Project or the COD lists a sample in that space group.", "No lower state came from starting with parallel or opposed spins.", "Occupations of the d shells' natural orbitals, out of 1 for each spin, with U = 2.3 eV on Co: Co, 0.99 × 2, 0.98, 0.36, 0.34 in both spins.", "A run that starts from free atoms' orbitals, with high parallel spins, ends instead in another insulating state with moments of 1.7 μB. That lies 181 meV per atom above the lowest state that a search of the orbitals finds, with both on a starting guess that a learned potential had relaxed and DFT hadn't.", "The band gap is indirect, from the zone-boundary point k = (0, 1, 0) to Γ. The least direct gap lies at Γ. Here k is in the reciprocal axes of the conventional cell."]}, "run_times": {"relaxation_and_ground_state": ["The learned potential PET-OMat, first guess at the structure, which DFT may not use (10 atoms): 9 s on 4 vCPUs (AMD EPYC).", "r²SCAN+U single point, 9 runs (10 atoms): from 8 s (80 k-points, light settings) to 23 s (80 k-points, spin-polarised) on 4 vCPUs (AMD EPYC), summing to 2.8 min.", "r²SCAN+U single point, 6 runs (spin-polarised, light settings): from 10 s (10 atoms, 252 k-points) to 21 s (20 atoms, 126 k-points) on 16 vCPUs (AMD EPYC), summing to 97 s.", "r²SCAN+U search for the lowest filling of the orbitals, 2 runs (10 atoms, 3×3×3 k-mesh, spin-polarised, light settings): 1.7 to 1.8 min each on 4 vCPUs (AMD EPYC).", "r²SCAN+U relaxation (10 atoms, 80 k-points, 6 steps): 16 s on 4 vCPUs (AMD EPYC).", "r²SCAN+U single point with band energies (10 atoms, 336 k-points, bands at 156 k-points): 13 s on 16 vCPUs (AMD EPYC).", "r²SCAN+U single point with band energies (10 atoms, 336 k-points, bands at 10 k-points): 21 s on 4 vCPUs (AMD EPYC).", "Together these used 57 vCPU-minutes."]}}